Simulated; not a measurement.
{"formula": "SrLaVO4", "space_group": "I4mm", "property": "refractive index and optical absorption", "method": {"name": "r²SCAN+U by independent particles, moved to HSE06's gap, without excitons, local fields, phonons or spin–orbit coupling", "program": "dft", "known_error": "We have no test on magnets, and in our tests on 54 other crystals with direct gaps over 1.2 eV, it missed the refractive index measured below the gap by 3% on average."}, "notes": ["HSE06 can hold up moments and open a false gap in a compound that is really a metal, as many with one d electron or a mixed valence are.", "The onsets share the error of HSE06's gap. In our tests on seven magnetic oxides of Ti or V, HSE06's gap was 0.9 to 2.2 eV wider than the measured one.", "The remaining notes are on the crystal's structure and ground state.", "In our tests on oxides, the gap in r²SCAN with a U missed measured ones by 0.5 eV on average, and was about as often too wide as too narrow.", "r²SCAN+U can choose the wrong magnetic order, or give one to a crystal that really has none."], "caution": "Some of these results are doubtful; see the notes after them.", "values": {"refractive_index_at_long_wavelengths": 2.09, "electronic_permittivity": 4.37, "refractive_index_at_589_nm": 2.15, "refractive_index_at_589_nm_by_polarisation": {"across c": 2.16, "along c": 2.13}, "birefringence_at_long_wavelengths": 0.025, "birefringence_at_589_nm": 0.036, "abbe_number": null, "onset_of_direct_absorption_at_1_per_μm_eV": 3.23, "onset_above_band_gap_eV": 1.25, "onset_of_direct_absorption_at_10_per_μm_eV": 4.46, "direct_absorption_at_589_nm_per_μm": 0.027, "efficiency_of_an_ideal_solar_cell_0.5_μm_thick_by_direct_absorption_percent": 3.1}, "structure": {"cell": {"a": 3.867, "c": 12.682}, "sites": [["Sr", "2a", 0, 0, 0], ["La", "2a", 0, 0, 0.2878], ["V", "2a", 0, 0, 0.6411], ["O", "2a", 0, 0, 0.47], ["O", "2a", 0, 0, 0.8088], ["O", "4b", 0, 0.5, 0.147]], "relaxed_in": "r²SCAN+U (U = 1 eV on V)", "starting_structure": "a calculated one from the Materials Project"}, "ground_state": {"method": "r²SCAN+U", "program": "dft", "energy_above_hull_meV_per_atom": 0, "magnetic_order": "antiferromagnetic"}, "notes_on_the_results": {"notes": ["Every transition is moved up by 1.26 eV, which makes the least direct gap 1.99 eV, as in HSE06. That is also its band gap, to within 0.02 eV.", "The transition across r²SCAN+U's least direct gap is forbidden or nearly so: its Kane energy 2|p|²/m is under 0.01 eV. No transition at that point up to 3.0 eV higher has a mean Kane energy of 1 eV.", "Direct absorption that is under 1 per μm, but can still matter in a thick piece, begins at the least direct gap of 1.99 eV.", "The polarisations' onsets lie close together: their spread, from where one reaches 1 per μm to where all do, is 0.05 eV.", "Up to 9 eV, the mean ε₂, smoothed, has peaks of 0.66 at 4.0 eV, 1.5 at 4.7 eV, 2.0 at 5.4 eV and 6.0 at 8.4 eV.", "Light of 589 nm lies above the direct gap, so the index there is the real part of a complex one, which we haven't tested and which can change fast with the wavelength. The mean index rises by 0.0471 from 656 to 486 nm, for an Abbe number of 24.5, which doesn't count, since the crystal absorbs at or near those wavelengths.", "Sunlight (AM1.5G) offers 14.9 mA/cm² above the band gap of 1.98 eV, of which a film 500 nm thick on a mirror, with no reflection at its front, absorbs 2.1. With only the radiative loss of a perfect absorber with that gap, a film's efficiency would be 3.1%. That is as uncertain as the absorption near the edge.", "The shift exceeds the gap that it corrects, so the strength of the absorption near the edge is uncertain. Where that absorption is strong, the index is uncertain too, even at long wavelengths. In a magnet one shift for all transitions is crude, and those within an ion's own shell, which colour many such crystals, are missing. r²SCAN+U misplaces the f levels of La, so the transitions from or to them are unreliable.", "The order of its spins splits polarisations that the given structure makes alike, so the spread of the onsets is unsure, and the birefringence may owe something to that order."]}, "run_times": {"this_property": ["HSE06 single point with band energies (14 atoms, 36 k-points, bands at 4 k-points, spin-polarised): 50 s on 16 vCPUs (AMD EPYC).", "r²SCAN+U single point with independent-particle optics, 2 runs (14 atoms, 200 k-points, spin-polarised): 41 s (1 k-point for the optics, 63 empty bands) and 6.3 min (86 empty bands) on 16 vCPUs (AMD EPYC).", "Together these used 2.1 vCPU-hours."]}}